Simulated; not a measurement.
{"formula": "LaAsSe3", "space_group": "Pnma", "property": "electric field gradients and quadrupole couplings", "method": {"name": "r²SCAN", "program": "dft", "known_error": "In our tests on 74 crystals, 83 quadrupole couplings of various elements lay typically 10% from the measured ones, and within 25% four times in five, though small ones can be far off."}, "notes": ["The gradients are for atoms at rest. Vzz is the tensor's principal value of largest size. A coupling is the size of eQVzz/h, for the isotope's tabulated quadrupole moment Q (Stone, IAEA, INDC(NDS)-0833, 2021). A site's number counts its element's sites in the structure's order."], "caution": "Some of these results are doubtful; see the notes after them.", "values": {"sites": {"La": {"Vzz_1e21_V_per_m2": -5.43, "asymmetry": 0.67, "isotope": "139La", "quadrupole_coupling_size_MHz": 27.0, "highest_NQR_line_MHz": 5.52}, "As": {"Vzz_1e21_V_per_m2": -4.95, "asymmetry": 0.85, "Vzz_axis": "at 13° to its shortest bond (to Se)", "isotope": "75As", "quadrupole_coupling_size_MHz": 37.2, "highest_NQR_line_MHz": 20.7}, "Se1": {"Vzz_1e21_V_per_m2": 23.4, "asymmetry": 0.39}, "Se2": {"Vzz_1e21_V_per_m2": -13.6, "asymmetry": 0.31}, "Se3": {"Vzz_1e21_V_per_m2": 14.7, "asymmetry": 0.92}}}, "structure": {"cell": {"a": 8.35, "b": 4.171, "c": 14.106}, "sites": [["La", "4c", 0.0956, 0.25, 0.165], ["As", "4c", 0.3455, 0.25, 0.9348], ["Se", "4c", 0.1869, 0.25, 0.7853], ["Se", "4c", 0.3453, 0.25, 0.5043], ["Se", "4c", 0.48, 0.25, 0.1258]], "relaxed_in": "r²SCAN", "starting_structure": "a calculated one from the Alexandria database"}, "ground_state": {"method": "r²SCAN", "program": "dft", "energy_above_hull_meV_per_atom": 78, "magnetic_order": "none"}, "notes_on_the_results": {"notes": ["By Löwdin's projections, As's p orbital along the axis of Vzz holds 0.91 electrons, and the two across it 0.89 each on average. These counts move charge from anions to cations, so they compare only between sites with like neighbours, and to about 0.03 electron. In our tests an imbalance of under 0.2 electron followed the gradient poorly.", "Where the asymmetry is near 1, Vzz's sign and axis say little.", "The remaining notes are on the crystal's structure and ground state.", "In r²SCAN, a gap as narrow as this crystal's is often half the real one, or less."]}, "run_times": {"this_property": ["r²SCAN single point with electric field gradients (20 atoms, 84 k-points): 44 s on 4 vCPUs (AMD EPYC).", "r²SCAN single point (20 atoms, 84 k-points): 54 s on 4 vCPUs (AMD EPYC).", "Together these used 6.5 vCPU-minutes."]}}